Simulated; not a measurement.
{"title": "Selective deposition: MoCl₅ [molybdenum pentachloride] on a layer of the inhibitor PhNMe₂ [N,N-dimethylaniline] on bare W(110)", "layer": {"each_molecule_binds_by": "PhNMe₂ → C₈H₁₀N* + ½ H₂", "molecules_in_the_full_cell": 3, "molecules_per_nm2": 2.0, "note": "The layer is taken as given here, whether or not it would form and last at a process's temperature."}, "notation": "A star marks what is bound to the surface, and an inhibitor's group is written as its formula in square brackets.", "series": [{"series": "Selective deposition: MoCl₅ [molybdenum pentachloride] on a layer of PhNMe₂ [N,N-dimethylaniline] on each surface", "what_changes": "the surface"}, {"series": "Selective deposition: each precursor on a layer of PhNMe₂ [N,N-dimethylaniline] on bare W(110)", "what_changes": "the precursor"}, {"series": "Selective deposition: MoCl₅ [molybdenum pentachloride] on a layer of each inhibitor on bare W(110)", "what_changes": "the inhibitor"}], "method": {"slab": "The slab was cut from the bulk crystal, with 4 atomic layers. The lowest 2 are held at the bulk's places. Its pattern was then repeated in a wider cell. Learned potentials proposed the layer's packing. For this record DFT relaxed all but the 42 held atoms of the slab's 141 (W₈₄C₂₄H₃₀N₃), in a periodic cell of 12.94 by 12.94 Å at 118° (1.48 nm²) that is 27.5 Å high. Those atoms and that height are the full layer's.", "dft": "Plane-wave PAW DFT, with a cutoff of 510 eV (around which the plane waves fade out), a 2×2 mesh of k-points shifted from Γ by 0.5 and 0.5 of a step, Gaussian smearing of 0.2 eV and a dipole correction. Each gas is one molecule in a box, at the same cutoff. Structures were converged on r²SCAN+rVV10's own forces, to 0.05 eV/Å, or at worst 0.1, unless a doubt says otherwise, by our optimiser, in which a learned potential only chooses the next point. Each energy is then a single point with a search for lower electronic states, magnetic ones included. The values in optB88-vdW and rev-vdW-DF2 are such single points on r²SCAN+rVV10's structures, and not those methods' own minima or saddles.", "search": "The structures were proposed by the potential PET-MAD (PET-MAD-S 1.6, learned from r²SCAN without spin), with D3(BJ) added. For binding, the whole precursor was dropped on the layer from up to 32 starts, and the lowest were briefly annealed with the layer. A reaction's own start counts as bound too, unless the potential's way in to it has a hump that would hinder it. A lower start behind such a hump is noted, or listed as a reaction if it binds by over 1.8 eV. Each search's energies count from the lowest, in DFT, of a few forms of the layer alone, among them any lower one that it had itself made. These reactions were searched, unless a note says otherwise: the sort that is fastest on the clean face and up to two others, at the roomiest places that the layer leaves, and the likeliest of a few sorts of attack on the inhibitor. For each, the precursor was lowered into the layer from up to 32 starts, held with its bonds half made, and annealed. The lowest structures were climbed to saddles, or scanned along those bonds. Where the top was low, the precursor was also drawn back out by stages, to look for a higher point on its way in. DFT then converged the best path's top and its products, but didn't follow the path between them. A saddle has a negative curvature in DFT along the reacting bonds, and may have soft unstable motions besides. Where none was reached, the top is a structure that springs held, without the springs' energy, which can lie above or below the true saddle. Where the way in has a top too, the values are for the one whose free energy at 500 K is estimated to be higher, and each rate takes whichever is higher by its own method and temperature. A second learned potential also annealed some of the best structures, and its structure is used where DFT found that clearly lower. A lower pose or path, or another reaction altogether, may exist.", "states": "All of these are r²SCAN+rVV10's, unless a key names another method. An atom's number is its place in the cell, and a bonded neighbour is any atom within about 1.3 times the sum of the covalent radii, which at a saddle can be a mere contact. Energies count from the surface before the step, with any arriving gas far away. Atoms' moments are Hirshfeld's. The dipole is the whole cell's, and is positive where its positive end is on top. The room above a site is the mean distance to the inhibitors' nearest heavy atom from points 1.5, 3 and 4.5 Å above it, each counted up to 6 Å. Positions are those of the precursor and the atoms that hold it, with the vacuum along +z.", "rates": "Rates are by transition-state theory, from each named method's energies on r²SCAN+rVV10's structures, with a value for each temperature. The spread is the range of the methods' logarithms. rev-vdW-DF2 and optB88-vdW are close kin, so their agreement shows little. Gases are ideal, with their translation, rigid rotation, symmetry number and spin. Vibrations from the clean face are r²SCAN+rVV10's harmonic ones for the same sort of state without the inhibitor, so they leave out any entropy that crowding takes. Estimated vibrations come from a rule of ours, which turns a gas's rigid motions into soft vibrations and is fitted to calculated ones, so their prefactors are only typical ones. On 919 calculated states, most of them outside that fit, it misses the free energy's thermal part by 12% on average (about 13-fold in a rate at 280 °C), and by far more with bulky ligands, so it's shifted to match a like calculated state where there is one. Every site is taken to cover 0.2 nm², to match the calculated one, to ignore its neighbours and to trap each molecule that strikes it while it's empty. Desorption follows from that by detailed balance. “At once” marks a constant over kT/h, about 10¹³ s⁻¹, where this theory fails and no spread is given. A reaction's rate is how fast an unreacted site is converted for good, if that were its only reaction. A product can fall back until its by-product leaves, or until a further step uses it up, which is assumed to take a second. Only the time that a site spends unreacted is counted, so a rate can exceed that step's. A reaction with no barrier, whose product lies below the bound molecule, is taken straight from the gas, with no wait as that molecule, so its rate is an upper limit. The rate includes the wait for a molecule, so it can't exceed the collisions, and methods that all reach that limit may still differ on the barrier. Tunnelling, other conformers and a weakly bound molecule's free gliding are left out, so the spread isn't the whole error. These are single steps on an ideal face, and not rates of growth."}, "known_errors": ["This method's transition states missed our check against measurements: r²SCAN+rVV10 put 18 of 19, mostly of small molecules on silicon and metals, lower against the gas than experiments do, and was off by 0.38 eV on average (76% of their mean size, or 3.7 decades in a rate at 250 °C), and rev-vdW-DF2 by 0.30 eV (59%). A second check judged r²SCAN+rVV10's mean errors by pass marks that we fixed beforehand. Its measurements are mostly of small molecules, and its desorptions mostly of weakly bound ones, near 200 K. The 55 free-energy barriers to desorption from metals were 22% off, mostly too high, which passes, but is no better than guessing one value for all (rev-vdW-DF2 was 30% off, mostly too low, and misses). Without Au and Ag r²SCAN+rVV10's error is 32%, which would miss. The 31 on bare oxides and graphite were 18% off, which passes (rev-vdW-DF2 was 29% off, and misses). The 20 prefactors of desorption were 1.5 decades off, mostly too high, which only just passes, but is no better than guessing one value for all. The 16 free-energy barriers to a first reaction on metals were 26% off, mostly too low, which misses (rev-vdW-DF2 was 26% off, mostly too low, and misses). The 14 free-energy barriers to a layer's decomposition on metals were 51% off, mostly too high, which misses, and is no better than guessing one value for all (rev-vdW-DF2 was 50% off, and misses). The worst was four times too high, in a perfect layer that left its fragments no free site, and 3 more layers gave no value. The 10 chances that a precursor reacts at a collision were 4.2 decades off, too high in 8, which misses, and is no better than guessing one value for all (rev-vdW-DF2 was 4.0 decades off, too high in 8, and misses). About half of those references are our estimates from the dose that saturates a face, whereas the calculation is for its best site. The 12 chances that H₂ or CH₄ reacts at a collision with a metal were 1.6 decades off, too high in 12, which passes (rev-vdW-DF2 was 1.0 decades off, too high in 10, and passes). The 43 full layers' densities were 27% off, which misses. On metals the outcome was right for 42 of 43 molecules that react on heating, and 18 of 27 that leave whole, which misses. Another 5 of its slowest cases hadn't ended. No rate was checked for a precursor of Mo, Ru or Hf, on a native oxide, or for any precursor on a layer.", "The layer is one packing in a small periodic cell, on an ideal slab, and a missing molecule repeats in every cell. A real layer has a range of gaps, and boundaries and dirt, and can spread aside to make room. A co-reactant can also change it, as by hydrolysing a silane's remaining ligands. So these numbers don't say whether a real film grows. No barrier in a layer has been checked against a measurement.", "Forty cases on layers were searched again, from another seed and with twice the effort. In r²SCAN+rVV10, 76 bound states moved by 0.06 eV on average (5% of the binding), and three were lower by 0.2 to 0.9 eV. 126 reactions' tops moved by 0.15 eV (13% of their mean distance from the gas's level): 12 were lower by 0.2 to 1.3 eV, and 14 higher by 0.2 to 1.0. So the fastest rate at 250 °C moved over a hundredfold on 17 of 75 faces. Both searches share their potentials and their rules for sites, and can miss the same path.", "Outside the rates, energies are electronic ones, extrapolated to no smearing, with no zero-point, thermal or entropy terms and no spin–orbit coupling. They hold for this slab and coverage, and the slab's size wasn't varied for this case.", "These are calculated steps on ideal slabs, and no forecast of whether or where a film grows, even where the methods agree. A rule that we built on such steps called 22 of 50 published cases of selective deposition rightly (44%), where always saying “no selectivity” gets 25."], "on_the_full_layer": {"the_layer_alone": {"room_above_the_roomiest_site_Å": 2.4, "work_function_eV": 2.73, "dipole_e_Å": 1.9}, "binding": {"doubts": ["Some of these results are doubtful; see the notes after them."], "value": {"quantity": "adsorption energy of the whole precursor, which is negative where it binds", "eV": {"r²SCAN+rVV10": -2.79, "optB88-vdW": -2.51, "rev-vdW-DF2": -2.22}, "agreement": "The slab's 3 methods with dispersion agree on the sign, and span 0.57 eV, or 20% of r²SCAN+rVV10's value."}, "held_by": "the charge that it has traded with the surface, with no bond or hydrogen bond, going by distances", "shortest_distances_Å": {"its Cl to an inhibitor's H": 2.4}, "height_of_its_Mo_above_the_undisturbed_layer's_highest_heavy_atom_Å": 1.9, "bader_charge_of_the_bound_molecule_e": -0.99, "notes_on_the_results": {"doubts": ["The bound precursor is partly or wholly an ion, with no bond to the face or the layer. Such ions repel, so this binding holds only for about one to a cell, and doesn't show that they would fill the sites. No hybrid checked that transfer of charge, which semilocal functionals tend to overstate."]}}, "reactions": [{"sort": "scission of its Mo–Cl bond", "equation": "MoCl₅ → MoCl₄* + Cl*", "outcome": "Its products didn't keep their bonds as DFT relaxed them."}, {"sort": "the reaction of a pose as DFT relaxed it", "equation": "MoCl₅ → its products* (Mo–Cl parted)", "outcome": "A pose that the learned potential had reached from the gas, with springs keeping the precursor whole, reacted as DFT relaxed it. No barrier before that pose was searched for.", "values": [{"quantity": "reaction energy with all the products on the surface, from the layer and the gas apart", "eV": {"r²SCAN+rVV10": -2.93, "optB88-vdW": -2.53, "rev-vdW-DF2": -2.26}, "agreement": "The slab's 3 methods with dispersion agree on the sign, and span 0.67 eV, or 23% of r²SCAN+rVV10's value."}], "states": [{"state": "the products on the surface", "energy_eV": -2.93, "height_of_its_Mo_above_the_undisturbed_layer's_highest_heavy_atom_Å": 1.8, "bonded_neighbours_Å": {"Mo142": "Cl146 2.28, Cl147 2.31, Cl144 2.36, Cl145 2.37, Cl143 2.73"}, "bader_charges_e": {"Mo142": 1.71}, "moments_muB": {"cell": 2.6, "Mo142": 2.11}, "work_function_eV": 4.93, "dipole_e_Å": 0.09}], "positions_Å": {"the products on the surface": "W73 7.55 3.27 12.66; Mo142 7.32 2.19 17.78; Cl143 7.22 2.58 15.08; Cl144 5.00 2.50 17.56; Cl145 9.41 3.32 17.72; Cl146 7.26 2.20 20.05; Cl147 7.72 -0.05 17.40"}}], "not_searched": ["No attack on the inhibitor was searched, since none of the usual sorts suits it and this precursor."], "rates": {"celsius": [250, 400, 550], "gas_pressure_Pa": 10, "log10_collisions_with_a_site_per_second": [4.1, 4.1, 4.0], "the_whole_molecule": {"vibrations": "estimated", "entropy_of_adsorption_J_per_mol_K_at_400_C_and_1_bar": -172, "desorption": {"log10_prefactor_per_second_at_400_C": 16.8, "arrhenius_activation_energy_eV_at_400_C": {"r²SCAN+rVV10": 2.64, "rev-vdW-DF2": 2.08, "optB88-vdW": 2.36}, "log10_rate_constant_per_second": {"r²SCAN+rVV10": [-8.6, -2.9, 0.7], "rev-vdW-DF2": [-3.2, 1.3, 4.1], "optB88-vdW": [-5.9, -0.8, 2.4], "spread": [5.4, 4.2, 3.4]}}, "log10_share_of_sites_taken_if_it_did_not_react": {"r²SCAN+rVV10": [0.0, 0.0, 0.0], "rev-vdW-DF2": [0.0, 0.0, -0.3], "optB88-vdW": [0.0, 0.0, 0.0], "spread": [0.0, 0.0, 0.3]}}, "reactions": [{"equation": "MoCl₅ → its products* (Mo–Cl parted)", "note": "No barrier was found on the path to its product. By r²SCAN+rVV10 at 550 °C its product mostly falls back, so its rate rests on the assumed further step, and would be higher if that is quicker.", "vibrations": "estimated", "log10_rate_of_first_reaching_its_product_per_site_per_second": {"r²SCAN+rVV10": [4.1, 4.1, 4.0], "rev-vdW-DF2": [4.1, 4.1, 4.0], "optB88-vdW": [4.1, 4.1, 4.0], "spread": [0.0, 0.0, 0.0]}, "log10_rate_per_site_per_second": {"r²SCAN+rVV10": [4.1, 4.1, 2.8], "rev-vdW-DF2": [4.1, 1.7, -1.3], "optB88-vdW": [4.1, 3.6, 0.4], "spread": [0.0, 2.4, 4.1]}}]}}, "on_the_layer_with_one_molecule_missing": {"the_layer_alone": {"room_above_the_roomiest_site_Å": 4.7, "work_function_eV": 3.15, "dipole_e_Å": 1.55}, "binding": {"value": {"quantity": "adsorption energy of the whole precursor, which is negative where it binds", "eV": {"r²SCAN+rVV10": -6.84, "optB88-vdW": -6.27, "rev-vdW-DF2": -6.26}, "agreement": "The slab's 3 methods with dispersion agree on the sign, and span 0.58 eV, or 8% of r²SCAN+rVV10's value."}, "held_by": "bonding of its Mo to the face's W and bonding of its Cl to the face's W", "shortest_distances_Å": {"its Cl to the face's W": 2.52, "its Mo to the face's W": 2.53}, "height_of_its_Mo_above_the_undisturbed_layer's_highest_heavy_atom_Å": -1.0, "bader_charge_of_the_bound_molecule_e": -1.97}, "reactions": [{"sort": "scission of its Mo–Cl bond", "equation": "MoCl₅ → MoCl₄* + Cl*", "outcome": "DFT converged a saddle. On the way in between the inhibitors, the potential found no hump that lay above both its own top of the reaction and a level 1.1 eV under the gas.", "doubts": ["Some of these results are doubtful; see the notes after them."], "values": [{"quantity": "energy of the saddle, from the layer and the gas apart", "eV": {"r²SCAN+rVV10": -6.69, "optB88-vdW": -6.15, "rev-vdW-DF2": -6.1}, "agreement": "The slab's 3 methods with dispersion agree on the sign, and span 0.59 eV, or 9% of r²SCAN+rVV10's value."}, {"quantity": "barrier, from the bound precursor to the saddle", "eV": {"r²SCAN+rVV10": 0.15, "optB88-vdW": 0.13, "rev-vdW-DF2": 0.16}, "agreement": "The slab's 3 methods with dispersion span 0.03 eV, or 20% of r²SCAN+rVV10's value."}, {"quantity": "that top less the same reaction's on the clean face, each from its own reactants apart, in its own cell and at its own best site, which needn't be the same one", "eV": {"r²SCAN+rVV10": 0.07, "optB88-vdW": -0.15, "rev-vdW-DF2": 0.04}, "agreement": "The slab's 3 methods with dispersion disagree on the sign, and span 0.22 eV, about a value near zero."}, {"quantity": "reaction energy with all the products on the surface, from the layer and the gas apart", "eV": {"r²SCAN+rVV10": -7.63, "optB88-vdW": -6.98, "rev-vdW-DF2": -6.93}, "agreement": "The slab's 3 methods with dispersion agree on the sign, and span 0.70 eV, or 9% of r²SCAN+rVV10's value."}], "states": [{"state": "the reaction's top", "energy_eV": -6.69, "lengths_Å": {"Mo123–Cl126": 3.18, "Mo123–W83": 3.11, "Cl126–W67": 3.31}, "height_of_its_Mo_above_the_undisturbed_layer's_highest_heavy_atom_Å": -1.0, "bonded_neighbours_Å": {"W67": "Mo123 2.55, 10 W at 2.67 to 3.14", "W83": "Cl127 2.49, 10 W at 2.72 to 3.20, Mo123 3.11", "Mo123": "Cl125 2.37, Cl124 2.38, Cl127 2.41, Cl128 2.48, W67 2.55, W66 2.96, W83 3.11", "Cl126": "W68 2.54, W84 2.55"}, "bader_charges_e": {"W67": 0.01, "W83": 0.24, "Mo123": 1.16, "Cl126": -0.64}, "moments_muB": {"cell": 0.96, "W67": -0.1, "W83": -0.03, "Mo123": 0.99, "Cl126": 0.0}, "work_function_eV": 4.04, "dipole_e_Å": 0.83}, {"state": "the products on the surface", "energy_eV": -7.63, "lengths_Å": {"Mo123–Cl126": 3.88, "Mo123–W83": 3.1, "Cl126–W67": 3.82}, "height_of_its_Mo_above_the_undisturbed_layer's_highest_heavy_atom_Å": -1.0, "bonded_neighbours_Å": {"W67": "Mo123 2.42, 10 W at 2.67 to 3.20", "W83": "Cl125 2.52, 10 W at 2.72 to 3.18, Mo123 3.10", "Mo123": "Cl127 2.35, Cl125 2.38, Cl128 2.45, Cl124 2.57, W67 2.42, W83 3.10, W66 3.26", "Cl126": "W73 2.42, W68 2.64, W72 2.72"}, "bader_charges_e": {"W67": -0.06, "W83": 0.21, "Mo123": 1.1, "Cl126": -0.64}, "moments_muB": {"cell": 1.05, "W67": -0.1, "W83": -0.01, "Mo123": 1.03, "Cl126": 0.0}, "work_function_eV": 3.76, "dipole_e_Å": 1.06}], "notes_on_the_results": {"doubts": ["Its product is a lower form that another search met, perhaps at another place, and no path to that form was searched."]}}, {"sort": "the reaction of a pose as DFT relaxed it", "equation": "MoCl₅ → its products* (Mo–Cl parted)", "outcome": "A pose that the learned potential had reached from the gas, with springs keeping the precursor whole, reacted as DFT relaxed it. No barrier before that pose was searched for.", "values": [{"quantity": "reaction energy with all the products on the surface, from the layer and the gas apart", "eV": {"r²SCAN+rVV10": -7.63, "optB88-vdW": -6.98, "rev-vdW-DF2": -6.93}, "agreement": "The slab's 3 methods with dispersion agree on the sign, and span 0.70 eV, or 9% of r²SCAN+rVV10's value."}], "states": [{"state": "the products on the surface", "energy_eV": -7.63, "height_of_its_Mo_above_the_undisturbed_layer's_highest_heavy_atom_Å": -1.0, "bonded_neighbours_Å": {"Mo123": "Cl127 2.35, Cl125 2.38, Cl128 2.45, Cl124 2.57, W67 2.42, W83 3.10, W66 3.26"}, "bader_charges_e": {"Mo123": 1.1}, "moments_muB": {"cell": 1.05, "Mo123": 1.03}, "work_function_eV": 3.76, "dipole_e_Å": 1.06}], "positions_Å": {"the products on the surface": "W66 -0.61 8.16 12.77; W67 -0.73 10.86 12.63; W68 -0.96 13.61 12.74; W72 1.72 11.98 12.67; W73 1.60 14.81 12.59; W83 -3.31 9.84 12.72; W84 -3.43 12.58 12.65; Mo123 -1.27 10.49 14.96; Cl124 -2.31 12.84 14.99; Cl125 -3.53 9.78 15.23; Cl126 0.89 13.69 14.62; Cl127 0.43 11.08 16.49; Cl128 -0.59 8.16 15.28"}}], "not_searched": ["No further reaction was searched, since in the learned potential the precursor reacts freely with the face itself."], "note_on_the_rates": "The bound precursor hardly leaves at these temperatures, so its metal is taken up however slowly it then reacts.", "rates": {"celsius": [250, 400, 550], "gas_pressure_Pa": 10, "log10_collisions_with_a_site_per_second": [4.1, 4.1, 4.0], "the_whole_molecule": {"vibrations": "estimated", "entropy_of_adsorption_J_per_mol_K_at_400_C_and_1_bar": -207, "desorption": {"log10_prefactor_per_second_at_400_C": 18.7, "arrhenius_activation_energy_eV_at_400_C": {"r²SCAN+rVV10": 6.76, "rev-vdW-DF2": 6.18, "optB88-vdW": 6.19}, "log10_rate_constant_per_second": {"r²SCAN+rVV10": [-46.5, -32.0, -22.7], "rev-vdW-DF2": [-40.9, -27.6, -19.2], "optB88-vdW": [-41.0, -27.7, -19.3], "spread": [5.6, 4.4, 3.5]}}, "log10_share_of_sites_taken_if_it_did_not_react": {"r²SCAN+rVV10": [0.0, 0.0, 0.0], "rev-vdW-DF2": [0.0, 0.0, 0.0], "optB88-vdW": [0.0, 0.0, 0.0], "spread": [0.0, 0.0, 0.0]}}, "reactions": [{"equation": "MoCl₅ → MoCl₄* + Cl*", "vibrations": "from the clean face and estimated", "over_its_transition_state_from_the_bound_molecule": {"log10_prefactor_per_second_at_400_C": 13.2, "log10_rate_constant_per_second": {"r²SCAN+rVV10": [11.2, 11.6, 11.9], "rev-vdW-DF2": [11.1, 11.6, 11.9], "optB88-vdW": [11.4, 11.8, 12.1], "spread": [0.3, 0.2, 0.2]}}, "log10_rate_per_site_per_second_if_it_were_the_only_reaction": {"r²SCAN+rVV10": [4.1, 4.1, 4.0], "rev-vdW-DF2": [4.1, 4.1, 4.0], "optB88-vdW": [4.1, 4.1, 4.0], "spread": [0.0, 0.0, 0.0]}}, {"equation": "MoCl₅ → its products* (Mo–Cl parted)", "note": "No barrier was found on the path to its product, so its rate is an upper limit.", "vibrations": "estimated", "log10_chance_that_a_colliding_molecule_reacts_before_it_leaves": {"r²SCAN+rVV10": [0.0, 0.0, 0.0], "rev-vdW-DF2": [0.0, 0.0, 0.0], "optB88-vdW": [0.0, 0.0, 0.0], "spread": [0.0, 0.0, 0.0]}, "log10_rate_per_site_per_second_if_it_were_the_only_reaction": {"r²SCAN+rVV10": [4.1, 4.1, 4.0], "rev-vdW-DF2": [4.1, 4.1, 4.0], "optB88-vdW": [4.1, 4.1, 4.0], "spread": [0.0, 0.0, 0.0]}}]}}, "run_times": ["annealing of the layer with the learned potential PET-MAD and D3(BJ), 2 runs (122 to 141 atoms): 258 to 484 s each on 16 vCPUs (AMD EPYC).", "search for the precursor's poses on the layer with the learned potential PET-MAD and D3(BJ), 2 runs (128 to 147 atoms): 383 to 465 s each on 16 vCPUs (Intel Xeon).", "search for the precursor's reaction in the layer with the learned potential PET-MAD and D3(BJ), 2 runs (128 to 147 atoms): 1,542 to 3,180 s each on 16 vCPUs (AMD EPYC, Intel Xeon).", "r²SCAN+rVV10 relaxation of a molecule in the DFT code, with the learned potential PET-MAD choosing the steps (6 atoms): 102 s on 8 vCPUs (AMD EPYC).", "r²SCAN+rVV10 single point of a molecule in the DFT code, with a search for lower electronic states (6 atoms): 49 s on 8 vCPUs (AMD EPYC).", "r²SCAN+rVV10 relaxation, with the learned potential PET-MAD choosing the steps, 8 runs (128 to 147 atoms): 404 to 1,861 s each on 32 vCPUs (AMD EPYC, Intel Xeon).", "anneals by molecular dynamics, and relaxations with a learned potential, and not DFT, 5 runs (128 to 147 atoms): 137 to 191 s each on one shared H100.", "r²SCAN+rVV10 single point, with a search for lower electronic states, 9 runs (128 to 147 atoms): 389 to 801 s each on 32 vCPUs (AMD EPYC, Intel Xeon).", "r²SCAN+rVV10 relaxation, with the learned potential PET-MAD choosing the steps, 4 runs (122 to 141 atoms): 65 to 202 s each on 16 vCPUs (AMD EPYC, Intel Xeon).", "r²SCAN+rVV10 single point, with a search for lower electronic states, 2 runs (122 to 141 atoms): 798 to 1,677 s each on 16 vCPUs (AMD EPYC, Intel Xeon).", "r²SCAN+rVV10 search for a saddle in the DFT code, with the learned potential PET-MAD choosing the steps, 3 runs (128 to 147 atoms): 803 to 5,377 s each on 32 vCPUs (Intel Xeon).", "r²SCAN+rVV10 held relaxation, with the learned potential PET-MAD choosing the steps (147 atoms): 720 s on 32 vCPUs (AMD EPYC).", "rev-vdW-DF2 single point, with a search for lower electronic states, 4 runs (122 to 147 atoms): 547 to 1,177 s each on 16 vCPUs (AMD EPYC, Intel Xeon).", "optB88-vdW single point, with a search for lower electronic states, 4 runs (122 to 147 atoms): 393 to 1,200 s each on 16 vCPUs (Intel Xeon).", "rev-vdW-DF2 single point of a molecule in the DFT code, with a search for lower electronic states (6 atoms): 35 s on 8 vCPUs (AMD EPYC).", "optB88-vdW single point of a molecule in the DFT code, with a search for lower electronic states (6 atoms): 52 s on 8 vCPUs (AMD EPYC).", "rev-vdW-DF2 single point, with a search for lower electronic states, 7 runs (128 to 147 atoms): 206 to 854 s each on 32 vCPUs (AMD EPYC, Intel Xeon).", "optB88-vdW single point, with a search for lower electronic states, 7 runs (128 to 147 atoms): 238 to 1,090 s each on 32 vCPUs (AMD EPYC, Intel Xeon)."]}